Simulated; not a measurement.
{"formula": "Nb3MnRu4", "space_group": "Pmmm", "property": "magnetocrystalline anisotropy and orbital moments", "method": {"name": "r²SCAN with spin–orbit coupling, in the projected form, by second variation, summed by tetrahedra", "program": "dft", "known_error": "On 20 ferromagnetic metals in our tests, given their measured structures and orders, it had the measured easy direction for 16 and the anisotropy constant within a factor of two for 10, but another order can reverse its sign. r²SCAN has no unique form for spins that can tilt. On 60 random magnets with small cells, in the DFT code but with smearing, older PAW data and coarser k-meshes, the spin–orbit part in its multicollinear form, which we trust less, differed from the projected form's by a median of 21%, and had the other sign for 6. In the projected form, second variation came within 10% of self-consistent runs for 56 of the 58 of those that had both."}, "notes": ["The anisotropy is for 0 K, and includes the dipolar energy. We haven't tested the orbital moments against measurements.", "An element's sites are numbered as they come in the structure.", "The remaining notes are on the crystal's structure and ground state.", "r²SCAN can give a metal moments that are too large, or that the real one lacks, and can choose the wrong order."], "structure": {"cell": {"a": 3.208, "b": 4.379, "c": 8.74}, "sites": [["Nb", "1a", 0, 0, 0], ["Nb", "2r", 0, 0.5, 0.2619], ["Mn", "1c", 0, 0, 0.5], ["Ru", "1f", 0.5, 0.5, 0], ["Ru", "1h", 0.5, 0.5, 0.5], ["Ru", "2s", 0.5, 0, 0.2465]], "relaxed_in": "r²SCAN", "starting_structure": "a calculated one from the Alexandria database"}, "values": {"anisotropy_constant_MJ_per_m3": 0.19, "anisotropy_energy_meV_per_magnetic_atom": 0.15, "easy_axis": "a", "hard_axis": "c", "direction_is_clear_of_the_k_point_error": true, "orbital_moments_μB": {"spins along a": {"Nb2": -0.005, "Mn": 0.017, "Ru1": 0.002, "Ru2": 0.011, "Ru3": 0.004}, "spins along b": {"Nb2": -0.003, "Mn": 0.016, "Ru1": 0.005, "Ru2": 0.014, "Ru3": 0.009}}}, "ground_state": {"method": "r²SCAN", "program": "dft", "energy_above_hull_meV_per_atom": 5, "magnetic_order": "ferrimagnetic"}, "notes_on_the_results": {"notes": ["In the calculated order, spins are parallel out to 7.77 Å, and opposed in all of the Mn–Mn pairs at 8.74 Å and in none at 8.76 Å. The real crystal's pattern can be another.", "Spin–orbit coupling is added to the collinear state by second variation. In r²SCAN the spin moments within atomic spheres are Nb2 ±0.10, Mn ±3.94, Ru1 0.13, Ru2 ±0.39, Ru3 ±0.30 μB. The magnetic atoms are taken to be those of Mn.", "The easiest direction is a. Spins along b cost 0.146 meV per magnetic atom more, and along c, the hardest, 0.183. The barrier between the first two is K = 0.191 MJ/m³, to within about 0.008 from the k-points and how they are summed.", "In meV per magnetic atom, the energy along b less that along a is made of +0.094 from spin–orbit coupling in second variation with smearing, +0.004 from removing the smearing and +0.049 from the dipolar fields between the atoms (without a sample's shape). Half the change in each element's spin–orbit energy is Nb −0.094, Mn +0.011, Ru +0.178. That splits what two elements cause together equally between them, and would add up to the first part if second order were exact.", "Orbital moments are means over a site's atoms, projected on orthogonalised (Löwdin) atomic orbitals, in second variation, and positive where parallel to the atom's spin.", "The dipolar part is summed over the spin density of the run without spin–orbit coupling. It leaves out each atom's field on itself, taking an atom to be all the points that lie nearest to it.", "In its projected form, r²SCAN sees the spin density only along the direction that is being tested, so a tilt of the spins away from that direction has no exchange field.", "The finest k-mesh has 1,344 points. The directions' energies are summed on it by tetrahedra, which have no smearing but converge more slowly with the k-mesh. The density, the spin and orbital moments and the elements' shares have a Gaussian smearing of 0.1 eV. The PAW data and the cutoff, of 528 eV, are the defaults of the DFT code."]}, "run_times": {"this_property": ["r²SCAN single point (16 atoms, 168 k-points, spin-polarised): 58 s on 8 vCPUs (Intel Xeon).", "NumPy and SciPy, dipolar sum over the spin density: 7 s on 8 vCPUs (Intel Xeon).", "r²SCAN single point with force-theorem magnetic anisotropy, continued from the converged state (16 atoms, 168 k-points, 1,344-point k-mesh for the non-self-consistent bands, spin-polarised): 6.9 min on 8 vCPUs (Intel Xeon).", "Together these used 64 vCPU-minutes."]}}